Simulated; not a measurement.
{"formula": "KTi2F7", "space_group": "P2/m", "property": "relaxed structure and formation energy", "method": {"name": "r²SCAN+U (U = 1.4 eV on Ti)", "program": "dft", "known_error": "On oxides and halides with a U in our tests, it missed measured formation enthalpies by 0.03 eV per atom and volumes by 1% on average. Its competing phases and elements may have used any of our builds. Put on one zero, their energies agreed within 0.13 meV per atom in nine of ten, but about one magnetic run in fifty ended in another state."}, "notes": ["The hull is built from a list of measured and predicted phases of these elements, in the same method. Most of those were relaxed by a learned potential and then loosely by DFT, which in a few left the potential's cell as it was.", "The energies of the metals with a U, and of O₂, F₂ and Cl₂, each have a shift that is fitted to measured formation enthalpies.", "In our tests on fluorides of Cr and Co, the method favoured the metal's higher valence by about 0.2 eV per metal atom, which bears on the energy above the hull.", "A label such as F1 counts that element's sites, in the structure's order.", "The formation energy is relative to bcc K, Ti's fitted energy and F₂'s fitted energy.", "Its gap is called direct or indirect in the zone of the magnetic cell, which is twice as large as the crystal's primitive cell and folds its bands.", "In our tests on five chlorides and bromides, the gap in r²SCAN with a U was up to 1.5 eV too narrow. We have tested no fluoride, whose gap may be several eV too narrow.", "r²SCAN+U can choose the wrong magnetic order, or give one to a crystal that really has none.", "A U can give moments to a compound with one d electron that really has none, as it does the metal SrVO₃, and VO₂, whose ions really pair.", "With a U, an order of the d orbitals can distort a crystal far more than it really does."], "caution": "Some of these results are doubtful; see the notes after them.", "values": {"formation_energy_eV_per_atom": -3.599, "energy_above_hull_meV_per_atom": 3, "band_gap_eV": 1.84, "gap_is_direct": false, "least_direct_gap_eV": 1.89, "density_g_per_cm3": 3.34, "volume_Å3_per_atom": 13.32, "magnetic_order": "antiferromagnetic", "kind_of_order_is_decided_in_this_method": true, "net_moment_μB_per_formula_unit": 0.0, "dimensions_of_bonding": 3, "is_polar": false, "nearest_neighbours_Å": {"Ti–F": 1.99, "K–F": 2.76}, "neighbours": {"K": "10 F (4 at 2.76, 4 at 2.80 and 2 at 3.11 Å)", "Ti": "7 F at 1.99 to 2.15 Å [TiF₇ pentagonal bipyramid]", "F1": "2 Ti at 2.01 Å (180° apart)", "F2": "2 Ti at 2.00 Å (175° apart) and 1 K at 3.11 Å", "F3": "2 Ti at 2.00 and 2.12 Å (112° apart) and 2 K at 2.80 Å", "F4": "2 Ti at 1.99 and 2.15 Å (111° apart) and 2 K at 2.76 Å"}, "shortest_distances_of_other_pairs_Å": {"Ti–Ti": 3.4, "K–Ti": 3.76}, "lowest_mixture_of_other_formulas": [{"formula": "KTiF4", "space_group": "Pnma", "share_of_atoms": 0.6, "formation_energy_eV_per_atom": -3.549, "structure_is_from": "the Materials Project"}, {"formula": "TiF3", "space_group": "C2/c", "share_of_atoms": 0.4, "formation_energy_eV_per_atom": -3.682, "structure_is_from": "the Materials Project"}], "energy_above_that_mixture_meV_per_atom": 3}, "structure": {"cell": {"a": 6.02, "b": 4.002, "c": 6.183, "beta": 116.64}, "sites": [["K", "1a", 0, 0, 0], ["Ti", "2n", 0.3085, 0.5, 0.6955], ["F", "1h", 0.5, 0.5, 0.5], ["F", "2m", 0.2975, 0, 0.6996], ["F", "2n", 0.0339, 0.5, 0.3296], ["F", "2n", 0.3374, 0.5, 0.0549]], "relaxed_in": "r²SCAN+U (U = 1.4 eV on Ti)", "before_relaxation": {"source": "a calculated one from the Materials Project", "space_group": "Cmmm", "cell": {"a": 6.473, "b": 10.47, "c": 4.001}, "sites": [["K", "2a", 0, 0, 0], ["Ti", "4j", 0, 0.3068, 0.5], ["F", "2c", 0.5, 0, 0.5], ["F", "4i", 0, 0.3021, 0], ["F", "8q", 0.1889, 0.1448, 0.5]]}}, "notes_on_the_results": {"notes": ["A learned potential took the relaxation's first steps, and DFT finished it. Its relaxation looked for no distortion of lower symmetry, except any that an order of spins or orbitals brings. A separate calculation of its harmonic phonons, in the same method, gave an imaginary mode. That may mean that the crystal would distort at 0 K, but in a metal or a magnet it can also be only an error of that calculation. These values are for the structure as given.", "The crystal's relaxation began in space group Cmmm with 10 atoms in the primitive cell, and didn't keep that symmetry.", "Through its 7 F, Ti shares edges with 2 Ti, and corners with 3 Ti. That count leaves out K.", "No other structure of this formula was found to lie lower.", "Occupations of the d shells' natural orbitals, out of 1 for each spin, with U = 1.4 eV on Ti: Ti, majority 0.99, 0.17, 0.15, 0.13, 0.09 and minority 0.16, 0.14, 0.12, 0.09, 0.07.", "The electrons with a U may settle in several states, and this is the lowest that a search found in this cell. The orbitals with a U have less symmetry than the starting structure, and the atoms were free to follow."]}, "run_times": {"relaxation_and_ground_state": ["r²SCAN+U single point, 29 runs: from 7 s (10 atoms, 72 k-points, light settings) to 19 s (20 atoms, 40 k-points, spin-polarised, light settings) on 4 vCPUs (AMD EPYC), summing to 6.6 min.", "r²SCAN+U single point (20 atoms, 144 k-points, spin-polarised): 13 s on 16 vCPUs (AMD EPYC).", "r²SCAN+U search for the lowest filling of the orbitals, 3 runs (spin-polarised, light settings): from 10 s (20 atoms, 12 k-points) to 3.4 min (10 atoms, 36 k-points) on 4 vCPUs (AMD EPYC), summing to 4.8 min.", "r²SCAN+U relaxation, 6 runs (spin-polarised): from 12 s (10 atoms, 72 k-points, 6 steps) to 27 s (20 atoms, 144 k-points, 8 steps) on 16 vCPUs (AMD EPYC), summing to 1.8 min.", "r²SCAN+U single point with band energies, 3 runs (20 atoms, 144 k-points, spin-polarised): from 11 s (bands at 10 k-points) to 40 s (bands at 36 k-points) on 16 vCPUs, summing to 72 s.", "Together these used 96 vCPU-minutes."]}}